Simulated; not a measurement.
{"material": "amorphous HfO₂ on SiGe₃", "family": "amorphous insulators on silicon, germanium and other cubic channels", "design": {"channel": "SiGe3", "host": "Hf", "guest": null, "share": 0.4, "nitrogen": 0}, "what": "one periodic stack of amorphous HfO₂ and SiGe₃(001), with two interfaces", "formula": "Hf39Ge64O94Si24", "method": "A stack is periodic, with two abrupt interfaces on SiGe₃(001), and has no native oxide, interlayer, hydrogen or fixed charge. The insulator has just enough extra anions to take the electrons of the faces' cut bonds. The channel is an unstrained, ordered cell of eight atoms, and not a random alloy. The insulator was melted and quenched between the faces by the learned potential PET-MAD, with every mass set to 25 u, under restraints that keep the channel whole, its back bonds free of anions, the anions apart and the film unpolarised. Then r²SCAN relaxed it for up to about eight steps at one k-point, with the channel's inner planes held, and lined up the two sides by the potentials at their atoms. The insulator's edges are medians over 6 cells of the glass alone, which PET-MAD quenched and r²SCAN relaxed. They are from PBE0 with 1/ε∞ of exact exchange, in one snapshot of PET-MAD's zero-point and 300 K vibrations. The channel's edges are HSE06's at r²SCAN's lattice, with the valence edge raised as spin–orbit coupling raises r²SCAN's. The code is our DFT code, but for the channel's lattice and spin–orbit shift and the glass's ε∞, which are VASP's.", "check_against_measurements": {"summary": "This method failed its check, against internal photoemission from one group on 12 channels and photoemission from seven groups on silicon. Between channels, a change in the insulator's conduction edge over the channel's valence edge was 0.68 eV off (root mean square), where 0.5 was allowed and predicting no change gives 0.70. A change of insulator was 0.69 eV off for electrons, against 0.64, and 0.87 for holes, against 0.92. Without silica, both were about twice as far off as predicting no change. Against internal photoemission, the conduction edges of insulators other than silica lay 0.5 eV too low on silicon, on average, and 0.5 eV too high on germanium. Barriers for holes were 0.7 eV too high on average, and Al₂O₃'s and HfO₂'s on silicon 0.9 to 2.3 eV too high. Nine of the alloy channels weren't compared, SiGe among them. The channel's gap, which the barrier for electrons subtracts, is unchecked, as are the density, the permittivity and the bonds.", "properties": {}}, "caveats": ["The potential feels no long-range field, and it sets where the ions near the interface end up, and so the interface's dipole. Melting eight pairs again in r²SCAN moved their mean barriers by up to 0.7 eV, and the standard errors leave that out.", "A stack has a gap if r²SCAN gives it over 0.3 eV at its one k-point. The others are averaged in, and the mean is unsound if they are the majority.", "By our own rule, a cell is partly crystallised if its cations' strongest Bragg peak is over half a perfect crystal's. Glassy ones have 0.15 to 0.4 of it, and some lie between.", "The hybrid's gaps of these glasses can miss those of real films by about 2 eV either way. Silica's is 9.9 eV against a measured 8.9 (Afanas'ev and Stesmans, 2000)."], "this_stack": {"electron_barrier_ev": 3.037, "hole_barrier_ev": 2.378, "r2scan_gap_at_one_k_point_ev": 0.481}, "mean_of_all_stacks": {"electron_barrier_ev": 2.486, "hole_barrier_ev": 2.929, "percent_with_a_gap": 100.0}, "partly_crystallised": false, "strongest_bragg_peak_of_the_cations": 0.299, "mean_atom_of_the_channel_faces": {"bonds_to_insulator_anions": 1.938, "bonds_to_insulator_cations": 0.0, "bonds_along_the_face": 0.0, "share_with_under_four_bonds": 0.062}, "largest_force_left_ev_angstrom": 0.657, "quench_ps": 13.8, "structure_from_learned_potential": {"lattice_angstrom": [[11.229, 0.0, 0.0], [0.0, 11.229, 0.0], [0.0, 0.0, 30.034]], "sites_fractional": [["Ge", 0.0299, 0.0199, 0.4566], ["Ge", 0.2328, 0.2283, 0.4607], ["Ge", 0.9924, 0.4931, 0.4818], ["Ge", 0.2716, 0.771, 0.4633], ["Ge", 0.4907, 0.973, 0.4678], ["Ge", 0.7795, 0.2564, 0.4638], ["Ge", 0.5188, 0.5194, 0.4743], ["Ge", 0.7494, 0.7212, 0.471], ["Ge", 0.3787, 0.1136, 0.419], ["Ge", 0.3797, 0.6196, 0.4214], ["Ge", 0.8846, 0.1267, 0.4132], ["Ge", 0.883, 0.6078, 0.4217], ["Si", 0.1189, 0.383, 0.4227], ["Si", 0.1381, 0.8774, 0.4142], ["Si", 0.6265, 0.375, 0.4246], ["Si", 0.6381, 0.8679, 0.4232], ["Si", 0.2547, 0.0008, 0.3708], ["Si", 0.2485, 0.4983, 0.3763], ["Si", 0.7485, 0.9975, 0.375], ["Si", 0.747, 0.4963, 0.3755], ["Ge", 0.0079, 0.26, 0.3719], ["Ge", 0.9997, 0.7484, 0.3756], ["Ge", 0.5026, 0.2519, 0.3766], ["Ge", 0.5058, 0.7511, 0.3757], ["Ge", 0.1264, 0.1236, 0.3271], ["Ge", 0.3736, 0.3764, 0.3271], ["Ge", 0.1264, 0.6236, 0.3271], ["Ge", 0.3736, 0.8764, 0.3271], ["Ge", 0.6264, 0.1236, 0.3271], ["Ge", 0.8736, 0.3764, 0.3271], ["Ge", 0.6264, 0.6236, 0.3271], ["Ge", 0.8736, 0.8764, 0.3271], ["Ge", 0.0014, 0.9986, 0.2794], ["Ge", 0.2486, 0.2514, 0.2794], ["Ge", 0.0014, 0.4986, 0.2794], ["Ge", 0.2486, 0.7514, 0.2794], ["Ge", 0.5014, 0.9986, 0.2794], ["Ge", 0.7486, 0.2514, 0.2794], ["Ge", 0.5014, 0.4986, 0.2794], ["Ge", 0.7486, 0.7514, 0.2794], ["Ge", 0.3736, 0.1236, 0.2326], ["Ge", 0.3736, 0.6236, 0.2326], ["Ge", 0.8736, 0.1236, 0.2326], ["Ge", 0.8736, 0.6236, 0.2326], ["Si", 0.1264, 0.3764, 0.2326], ["Si", 0.1264, 0.8764, 0.2326], ["Si", 0.6264, 0.3764, 0.2326], ["Si", 0.6264, 0.8764, 0.2326], ["Si", 0.2486, 0.9986, 0.1869], ["Si", 0.2486, 0.4986, 0.1869], ["Si", 0.7486, 0.9986, 0.1869], ["Si", 0.7486, 0.4986, 0.1869], ["Ge", 0.0014, 0.2514, 0.1869], ["Ge", 0.0014, 0.7514, 0.1869], ["Ge", 0.5014, 0.2514, 0.1869], ["Ge", 0.5014, 0.7514, 0.1869], ["Ge", 0.1264, 0.1236, 0.1402], ["Ge", 0.3736, 0.3764, 0.1402], ["Ge", 0.1264, 0.6236, 0.1402], ["Ge", 0.3736, 0.8764, 0.1402], ["Ge", 0.6264, 0.1236, 0.1402], ["Ge", 0.8736, 0.3764, 0.1402], ["Ge", 0.6264, 0.6236, 0.1402], ["Ge", 0.8736, 0.8764, 0.1402], ["Ge", 0.0034, 0.9991, 0.0908], ["Ge", 0.2457, 0.2565, 0.0893], ["Ge", 0.9985, 0.5053, 0.0906], ["Ge", 0.2513, 0.7479, 0.0937], ["Ge", 0.4986, 0.0028, 0.0933], ["Ge", 0.749, 0.2543, 0.093], ["Ge", 0.5002, 0.5014, 0.0903], ["Ge", 0.7501, 0.7516, 0.0893], ["Ge", 0.3761, 0.1273, 0.045], ["Ge", 0.3676, 0.6243, 0.0432], ["Ge", 0.8809, 0.1352, 0.0465], ["Ge", 0.8725, 0.6241, 0.0387], ["Si", 0.1277, 0.3931, 0.0423], ["Si", 0.1354, 0.8721, 0.0471], ["Si", 0.6305, 0.3808, 0.0454], ["Si", 0.628, 0.8885, 0.0466], ["Si", 0.2666, 0.9844, 0.0028], ["Si", 0.2347, 0.5235, 0.9917], ["Si", 0.7361, 0.033, 0.0048], ["Si", 0.7609, 0.4782, 0.9949], ["Ge", 0.9812, 0.2868, 0.9977], ["Ge", 0.0365, 0.7328, 0.9961], ["Ge", 0.5236, 0.238, 0.9995], ["Ge", 0.4758, 0.7842, 0.0035], ["O", 0.7963, 0.1353, 0.8229], ["Hf", 0.5057, 0.5824, 0.5936], ["O", 0.3135, 0.5375, 0.7193], ["O", 0.693, 0.5551, 0.6806], ["O", 0.0031, 0.2066, 0.6374], ["O", 0.028, 0.7997, 0.9411], ["O", 0.8355, 0.9068, 0.8498], ["Hf", 0.0179, 0.9986, 0.714], ["Hf", 0.8364, 0.2092, 0.665], ["O", 0.1437, 0.626, 0.9703], ["Hf", 0.6394, 0.6592, 0.9106], ["Hf", 0.108, 0.6813, 0.8872], ["O", 0.4538, 0.5777, 0.6557], ["O", 0.4874, 0.1663, 0.5944], ["O", 0.641, 0.0319, 0.63], ["Hf", 0.3541, 0.4161, 0.6721], ["Hf", 0.8879, 0.893, 0.9164], ["Hf", 0.138, 0.2795, 0.8082], ["O", 0.0868, 0.6117, 0.7405], ["O", 0.2657, 0.1557, 0.7844], ["Hf", 0.0153, 0.4676, 0.7129], ["O", 0.7706, 0.9513, 0.5734], ["Hf", 0.9544, 0.0441, 0.8303], ["O", 0.4243, 0.9805, 0.6782], ["O", 0.7766, 0.1831, 0.5158], ["O", 0.7717, 0.2217, 0.599], ["Hf", 0.0579, 0.7569, 0.7833], ["O", 0.6851, 0.5069, 0.5864], ["O", 0.2447, 0.4164, 0.8298], ["O", 0.5373, 0.0415, 0.9142], ["Hf", 0.6051, 0.4595, 0.8252], ["O", 0.9925, 0.3651, 0.8329], ["O", 0.0772, 0.6025, 0.8237], ["O", 0.8623, 0.3979, 0.6749], ["O", 0.5395, 0.7468, 0.779], ["O", 0.3797, 0.8703, 0.4867], ["Hf", 0.4166, 0.7024, 0.8298], ["O", 0.0332, 0.9398, 0.6491], ["Hf", 0.9225, 0.879, 0.5508], ["O", 0.0479, 0.2578, 0.9465], ["O", 0.6377, 0.5329, 0.7652], ["O", 0.6452, 0.3089, 0.7844], ["Hf", 0.8965, 0.5458, 0.8338], ["Hf", 0.1453, 0.1436, 0.9137], ["O", 0.345, 0.8546, 0.8536], ["O", 0.5994, 0.2959, 0.5408], ["Hf", 0.4431, 0.1828, 0.8889], ["O", 0.0328, 0.7539, 0.5818], ["O", 0.8634, 0.0541, 0.6951], ["O", 0.5064, 0.4165, 0.7107], ["Hf", 0.4909, 0.5992, 0.7272], ["O", 0.4841, 0.2735, 0.9455], ["O", 0.6254, 0.6299, 0.4886], ["O", 0.0726, 0.9529, 0.7832], ["O", 0.2734, 0.2686, 0.8951], ["O", 0.1245, 0.1166, 0.8458], ["O", 0.5016, 0.1174, 0.8302], ["O", 0.6611, 0.9419, 0.7827], ["Hf", 0.4456, 0.9038, 0.9074], ["Hf", 0.7706, 0.358, 0.5568], ["O", 0.3503, 0.9514, 0.7668], ["O", 0.0076, 0.8186, 0.7192], ["Hf", 0.3663, 0.812, 0.6385], ["O", 0.9932, 0.1747, 0.7807], ["O", 0.4997, 0.5696, 0.8731], ["O", 0.3253, 0.279, 0.5033], ["O", 0.6584, 0.8578, 0.6953], ["Hf", 0.0902, 0.3546, 0.6084], ["O", 0.4062, 0.417, 0.6061], ["O", 0.8791, 0.7168, 0.7982], ["O", 0.6509, 0.2635, 0.6717], ["Hf", 0.3241, 0.0974, 0.7253], ["O", 0.2775, 0.6204, 0.8765], ["O", 0.7711, 0.4103, 0.8429], ["O", 0.768, 0.7669, 0.9222], ["O", 0.1716, 0.0753, 0.6945], ["Hf", 0.6952, 0.8567, 0.6321], ["O", 0.2753, 0.9447, 0.6111], ["Hf", 0.5262, 0.1415, 0.6605], ["O", 0.3056, 0.467, 0.951], ["Hf", 0.6555, 0.1044, 0.5638], ["Hf", 0.0281, 0.7598, 0.6527], ["O", 0.8107, 0.9773, 0.9648], ["Hf", 0.2298, 0.5414, 0.779], ["Hf", 0.7155, 0.7977, 0.8175], ["O", 0.4835, 0.3484, 0.8593], ["O", 0.854, 0.386, 0.4916], ["Hf", 0.4265, 0.3041, 0.5559], ["O", 0.3634, 0.6923, 0.5807], ["O", 0.8049, 0.2521, 0.7325], ["O", 0.979, 0.0462, 0.8976], ["O", 0.2047, 0.2286, 0.5908], ["O", 0.2537, 0.7218, 0.7899], ["O", 0.5664, 0.8024, 0.8651], ["O", 0.9841, 0.5848, 0.6612], ["Hf", 0.345, 0.447, 0.8855], ["O", 0.8191, 0.7465, 0.5212], ["O", 0.6841, 0.534, 0.9548], ["Hf", 0.1875, 0.6621, 0.5706], ["O", 0.6422, 0.1333, 0.9907], ["O", 0.2029, 0.7245, 0.6413], ["O", 0.5567, 0.034, 0.515], ["O", 0.9397, 0.9263, 0.4877], ["O", 0.7139, 0.6232, 0.8474], ["O", 0.042, 0.0084, 0.5643], ["Hf", 0.5222, 0.8961, 0.7335], ["Hf", 0.69, 0.4009, 0.7189], ["O", 0.5327, 0.0969, 0.733], ["O", 0.9546, 0.5972, 0.8926], ["O", 0.1913, 0.7041, 0.5061], ["O", 0.4269, 0.7635, 0.7024], ["O", 0.5547, 0.7653, 0.6122], ["O", 0.1244, 0.1271, 0.4829], ["O", 0.1837, 0.0471, 0.9667], ["O", 0.4176, 0.5488, 0.7923], ["O", 0.8625, 0.3844, 0.9796], ["O", 0.1369, 0.3836, 0.7537], ["O", 0.3656, 0.8961, 0.9765], ["O", 0.3115, 0.0438, 0.8876], ["O", 0.8844, 0.4612, 0.762], ["O", 0.8361, 0.7416, 0.6308], ["Hf", 0.6297, 0.1243, 0.7898], ["O", 0.5111, 0.7544, 0.9462], ["Hf", 0.8171, 0.551, 0.6347], ["O", 0.1607, 0.4074, 0.6654], ["Hf", 0.2474, 0.983, 0.8211], ["Hf", 0.8526, 0.2952, 0.7953], ["O", 0.1577, 0.4943, 0.5735], ["O", 0.3719, 0.2323, 0.6818], ["Hf", 0.1402, 0.0628, 0.6127], ["O", 0.9135, 0.4264, 0.5888], ["O", 0.4651, 0.4888, 0.5289], ["O", 0.0909, 0.8301, 0.8514]]}, "structure_after_r2scan": {"lattice_angstrom": [[11.229, 0.0, 0.0], [0.0, 11.229, 0.0], [0.0, 0.0, 30.034]], "sites_fractional": [["Ge", 0.0213, 0.0165, 0.4584], ["Ge", 0.2213, 0.227, 0.4627], ["Ge", 0.9809, 0.4895, 0.4855], ["Ge", 0.2614, 0.7698, 0.4649], ["Ge", 0.4802, 0.9707, 0.469], ["Ge", 0.7709, 0.2542, 0.4648], ["Ge", 0.5096, 0.518, 0.4752], ["Ge", 0.7408, 0.7202, 0.4717], ["Ge", 0.3725, 0.1157, 0.4193], ["Ge", 0.3714, 0.6193, 0.4225], ["Ge", 0.8794, 0.1262, 0.4145], ["Ge", 0.8815, 0.6083, 0.4212], ["Si", 0.1102, 0.385, 0.4226], ["Si", 0.1321, 0.8772, 0.4154], ["Si", 0.6205, 0.3735, 0.4257], ["Si", 0.6307, 0.8686, 0.4225], ["Si", 0.2514, 0.9984, 0.3718], ["Si", 0.2451, 0.4957, 0.3763], ["Si", 0.7467, 0.9963, 0.3751], ["Si", 0.745, 0.4955, 0.3765], ["Ge", 0.0052, 0.2572, 0.3726], ["Ge", 0.9981, 0.7477, 0.3754], ["Ge", 0.5003, 0.2505, 0.3764], ["Ge", 0.5014, 0.7481, 0.3763], ["Ge", 0.1264, 0.1236, 0.3271], ["Ge", 0.3736, 0.3764, 0.3271], ["Ge", 0.1264, 0.6236, 0.3271], ["Ge", 0.3736, 0.8764, 0.3271], ["Ge", 0.6264, 0.1236, 0.3271], ["Ge", 0.8736, 0.3764, 0.3271], ["Ge", 0.6264, 0.6236, 0.3271], ["Ge", 0.8736, 0.8764, 0.3271], ["Ge", 0.0014, 0.9986, 0.2794], ["Ge", 0.2486, 0.2514, 0.2794], ["Ge", 0.0014, 0.4986, 0.2794], ["Ge", 0.2486, 0.7514, 0.2794], ["Ge", 0.5014, 0.9986, 0.2794], ["Ge", 0.7486, 0.2514, 0.2794], ["Ge", 0.5014, 0.4986, 0.2794], ["Ge", 0.7486, 0.7514, 0.2794], ["Ge", 0.3736, 0.1236, 0.2326], ["Ge", 0.3736, 0.6236, 0.2326], ["Ge", 0.8736, 0.1236, 0.2326], ["Ge", 0.8736, 0.6236, 0.2326], ["Si", 0.1264, 0.3764, 0.2326], ["Si", 0.1264, 0.8764, 0.2326], ["Si", 0.6264, 0.3764, 0.2326], ["Si", 0.6264, 0.8764, 0.2326], ["Si", 0.2486, 0.9986, 0.1869], ["Si", 0.2486, 0.4986, 0.1869], ["Si", 0.7486, 0.9986, 0.1869], ["Si", 0.7486, 0.4986, 0.1869], ["Ge", 0.0014, 0.2514, 0.1869], ["Ge", 0.0014, 0.7514, 0.1869], ["Ge", 0.5014, 0.2514, 0.1869], ["Ge", 0.5014, 0.7514, 0.1869], ["Ge", 0.1264, 0.1236, 0.1402], ["Ge", 0.3736, 0.3764, 0.1402], ["Ge", 0.1264, 0.6236, 0.1402], ["Ge", 0.3736, 0.8764, 0.1402], ["Ge", 0.6264, 0.1236, 0.1402], ["Ge", 0.8736, 0.3764, 0.1402], ["Ge", 0.6264, 0.6236, 0.1402], ["Ge", 0.8736, 0.8764, 0.1402], ["Ge", 0.0028, 0.9987, 0.0917], ["Ge", 0.2472, 0.2542, 0.0907], ["Ge", 0.9994, 0.5028, 0.092], ["Ge", 0.2522, 0.7459, 0.0945], ["Ge", 0.4992, 0.0017, 0.0942], ["Ge", 0.7529, 0.2499, 0.0928], ["Ge", 0.5008, 0.4995, 0.0911], ["Ge", 0.7489, 0.751, 0.0911], ["Ge", 0.3754, 0.1243, 0.0458], ["Ge", 0.3678, 0.6218, 0.0434], ["Ge", 0.88, 0.1268, 0.0443], ["Ge", 0.8694, 0.6216, 0.0423], ["Si", 0.1259, 0.386, 0.0441], ["Si", 0.1323, 0.8693, 0.049], ["Si", 0.6327, 0.3785, 0.0468], ["Si", 0.6279, 0.8862, 0.0475], ["Si", 0.2602, 0.9829, 0.0052], ["Si", 0.2299, 0.5188, 0.9951], ["Si", 0.7388, 0.0185, 0.0019], ["Si", 0.7599, 0.4815, 0.9971], ["Ge", 0.9772, 0.286, 0.9989], ["Ge", 0.0284, 0.7275, 0.0014], ["Ge", 0.533, 0.2288, 0.0038], ["Ge", 0.4737, 0.7849, 0.0058], ["O", 0.7728, 0.132, 0.82], ["Hf", 0.4885, 0.5826, 0.5966], ["O", 0.2888, 0.5354, 0.7226], ["O", 0.6695, 0.5531, 0.6781], ["O", 0.9799, 0.2066, 0.6387], ["O", 0.0039, 0.7781, 0.9461], ["O", 0.8287, 0.9217, 0.8448], ["Hf", 0.9916, 0.9951, 0.7167], ["Hf", 0.8138, 0.2088, 0.6656], ["O", 0.1306, 0.6161, 0.9767], ["Hf", 0.6201, 0.652, 0.9092], ["Hf", 0.0761, 0.6568, 0.8916], ["O", 0.4238, 0.5808, 0.6575], ["O", 0.4778, 0.1667, 0.5937], ["O", 0.6319, 0.0345, 0.6321], ["Hf", 0.3309, 0.4171, 0.6726], ["Hf", 0.8913, 0.882, 0.9092], ["Hf", 0.1154, 0.2787, 0.8059], ["O", 0.0628, 0.6122, 0.7437], ["O", 0.2525, 0.1728, 0.7775], ["Hf", 0.992, 0.4711, 0.7142], ["O", 0.7537, 0.9484, 0.5737], ["Hf", 0.9467, 0.05, 0.8295], ["O", 0.4085, 0.9831, 0.6781], ["O", 0.7661, 0.1794, 0.5161], ["O", 0.7524, 0.2251, 0.5988], ["Hf", 0.0334, 0.7559, 0.7871], ["O", 0.6667, 0.5069, 0.5864], ["O", 0.2188, 0.4081, 0.8335], ["O", 0.537, 0.0368, 0.9108], ["Hf", 0.5796, 0.4571, 0.8237], ["O", 0.9672, 0.3527, 0.8328], ["O", 0.0519, 0.5922, 0.8263], ["O", 0.8423, 0.3999, 0.6748], ["O", 0.4979, 0.7432, 0.7786], ["O", 0.3717, 0.867, 0.4878], ["Hf", 0.3859, 0.7073, 0.831], ["O", 0.0058, 0.9395, 0.6507], ["Hf", 0.9077, 0.8776, 0.5522], ["O", 0.0411, 0.2545, 0.9475], ["O", 0.6096, 0.5316, 0.7642], ["O", 0.6183, 0.3024, 0.7845], ["Hf", 0.8702, 0.5369, 0.8338], ["Hf", 0.1401, 0.1394, 0.9158], ["O", 0.3258, 0.8694, 0.854], ["O", 0.5863, 0.2969, 0.5377], ["Hf", 0.4373, 0.1884, 0.8964], ["O", 0.0158, 0.7534, 0.583], ["O", 0.8396, 0.0547, 0.6973], ["O", 0.4805, 0.4174, 0.711], ["Hf", 0.4598, 0.6007, 0.729], ["O", 0.4891, 0.2724, 0.9511], ["O", 0.6194, 0.6263, 0.4871], ["O", 0.0448, 0.9457, 0.7877], ["O", 0.2706, 0.2689, 0.9031], ["O", 0.1296, 0.121, 0.846], ["O", 0.451, 0.1103, 0.8297], ["O", 0.6259, 0.9356, 0.791], ["Hf", 0.4351, 0.9043, 0.9088], ["Hf", 0.7529, 0.3604, 0.5567], ["O", 0.3365, 0.9594, 0.7654], ["O", 0.9875, 0.8156, 0.7213], ["Hf", 0.3465, 0.8121, 0.639], ["O", 0.9763, 0.1709, 0.7783], ["O", 0.4816, 0.5623, 0.8787], ["O", 0.3102, 0.2782, 0.5058], ["O", 0.6418, 0.8544, 0.6975], ["Hf", 0.0682, 0.3546, 0.6101], ["O", 0.396, 0.4143, 0.6077], ["O", 0.855, 0.7116, 0.8021], ["O", 0.6291, 0.2671, 0.6711], ["Hf", 0.2987, 0.0948, 0.7201], ["O", 0.2543, 0.6174, 0.8788], ["O", 0.7451, 0.4025, 0.8422], ["O", 0.7473, 0.7758, 0.8979], ["O", 0.1429, 0.073, 0.6945], ["Hf", 0.6785, 0.8567, 0.6344], ["O", 0.2512, 0.9461, 0.6139], ["Hf", 0.5098, 0.1411, 0.6599], ["O", 0.2977, 0.4679, 0.9529], ["Hf", 0.6456, 0.1017, 0.5644], ["Hf", 0.0092, 0.7606, 0.6544], ["O", 0.8056, 0.95, 0.9626], ["Hf", 0.2045, 0.5383, 0.7824], ["Hf", 0.7052, 0.7992, 0.8272], ["O", 0.468, 0.3421, 0.8615], ["O", 0.8448, 0.3838, 0.4926], ["Hf", 0.418, 0.3067, 0.5561], ["O", 0.3468, 0.6917, 0.582], ["O", 0.7837, 0.2568, 0.7313], ["O", 0.9788, 0.0402, 0.8976], ["O", 0.1802, 0.228, 0.5931], ["O", 0.2245, 0.7194, 0.7945], ["O", 0.5345, 0.7917, 0.8665], ["O", 0.9638, 0.5867, 0.6628], ["Hf", 0.3278, 0.4467, 0.8863], ["O", 0.8075, 0.7414, 0.5223], ["O", 0.6866, 0.549, 0.9583], ["Hf", 0.1707, 0.6624, 0.5723], ["O", 0.6465, 0.1229, 0.9893], ["O", 0.1838, 0.7244, 0.6423], ["O", 0.5445, 0.0304, 0.5162], ["O", 0.9322, 0.9196, 0.4886], ["O", 0.6854, 0.6114, 0.8457], ["O", 0.0205, 0.0102, 0.5653], ["Hf", 0.504, 0.8933, 0.7349], ["Hf", 0.6641, 0.4034, 0.7173], ["O", 0.5278, 0.0927, 0.7332], ["O", 0.9253, 0.5702, 0.8956], ["O", 0.179, 0.7055, 0.5076], ["O", 0.4032, 0.7668, 0.7024], ["O", 0.5386, 0.7644, 0.6148], ["O", 0.1174, 0.1224, 0.4847], ["O", 0.1716, 0.0459, 0.9711], ["O", 0.3916, 0.5435, 0.7982], ["O", 0.8586, 0.3848, 0.9819], ["O", 0.1133, 0.3876, 0.7545], ["O", 0.3618, 0.896, 0.9794], ["O", 0.3093, 0.0494, 0.8984], ["O", 0.8623, 0.4623, 0.7638], ["O", 0.818, 0.742, 0.6316], ["Hf", 0.601, 0.1183, 0.7923], ["O", 0.5138, 0.7597, 0.9492], ["Hf", 0.7991, 0.5512, 0.6345], ["O", 0.1384, 0.4065, 0.6673], ["Hf", 0.2871, 0.0307, 0.8234], ["Hf", 0.8265, 0.2907, 0.7942], ["O", 0.1417, 0.4949, 0.5765], ["O", 0.3539, 0.2311, 0.6805], ["Hf", 0.115, 0.0638, 0.6146], ["O", 0.8951, 0.4291, 0.5888], ["O", 0.4525, 0.492, 0.5298], ["O", 0.0286, 0.8041, 0.8623]]}, "definitions": "The barrier for holes is the channel's valence edge less the insulator's, and that for electrons is the insulator's conduction edge less the channel's. By our own rule, the glass's valence edge passes over one filled level for every 20 anions, which in oxides usually puts it 0.2 to 0.7 eV under the highest, and with nitrogen can put it further. Its conduction edge passes over up to as many empty levels that are spread over fewer than ten atoms.", "run_times": ["r²SCAN and HSE06 on the channel's crystal in our DFT code (8 atoms): 227 s on 16 vCPUs (AMD EPYC).", "melt, quench and vibrations of the glass with PET-MAD, 6 runs (99 atoms): 858 to 1,550 s each on 4 vCPUs (AMD EPYC, Intel Xeon).", "r²SCAN relaxation of the glass in our DFT code, 6 runs (99 atoms): 121 to 575 s each on 16 vCPUs (AMD EPYC, Intel Xeon).", "levels of the glass in our DFT code, once with HSE06 and twice with dielectric-dependent PBE0, 6 runs (99 atoms): 457 to 883 s each on 16 vCPUs (AMD EPYC, Intel Xeon).", "melt and quench of the insulator on the channel with PET-MAD, 10 runs (221 atoms): 556 to 1,309 s each on 16 vCPUs (AMD EPYC, Intel Xeon).", "r²SCAN relaxation of the stack in our DFT code, 10 runs (221 atoms): 280 to 416 s each on 16 vCPUs (AMD EPYC, Intel Xeon)."]}